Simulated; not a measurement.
{"formula": "Sb2AsS2", "space_group": "C2/m", "property": "phonon-limited carrier mobility", "of": {"carriers": "holes"}, "method": {"name": "An attempt at the Boltzmann equation with all phonons and electron–phonon matrix elements in PBEsol at the structure given", "program": "ABINIT 10.8.3"}, "caution": "Some of these results are doubtful; see the notes after them.", "values": {"drift_mobility_300K_cm2_per_V_s": null}, "structure": {"cell": {"a": 10.886, "b": 3.95, "c": 12.747, "beta": 116.44}, "sites": [["Sb", "4i", 0.0499, 0, 0.3301], ["Sb", "4i", 0.1909, 0, 0.1011], ["As", "4i", 0.3949, 0, 0.5117], ["S", "4i", 0.2037, 0, 0.7369], ["S", "4i", 0.3996, 0, 0.0747]], "relaxed_in": "r²SCAN+rVV10", "starting_structure": "a measured one from the Crystallography Open Database"}, "ground_state": {"method": "r²SCAN+rVV10", "program": "our DFT code", "energy_above_hull_meV_per_atom": 0, "magnetic_order": "none"}, "notes_on_the_results": {"notes": ["No value is given, since we calculate the scattering in PBEsol, in which this crystal's valence and conduction bands overlap or lie under 0.1 eV apart, or else meet once spin–orbit coupling is added.", "The remaining notes are on the crystal's structure and ground state.", "In r²SCAN+rVV10, a gap as narrow as this crystal's is often half the real one, or less."], "on_the_method": {"known_error": "It leaves out defects, dopants, polarons and two-phonon scattering, and our tests, in which ten mobilities came out 0.7 to 3.2 times those measured, had no run that failed a check, as this one did."}}, "run_times": {"this_property": ["ABINIT, PBEsol search for band valleys with its ground state (10 atoms): 3.8 min on 32 vCPUs (AMD EPYC)."]}}